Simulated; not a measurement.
{"material": "amorphous SiO₂/largely crystalline HfO₂ with an oxide layer of 75% Ge and 25% In", "family": "dipole layers between amorphous silica and largely crystalline hafnia", "design": {"dopant": "In", "codopant": "Ge", "share": 75}, "added_cations_1e14_per_cm2": {"Ge": 5.44, "In": 1.81}, "method": "Learned potentials made this structure. NEP89 quenched the two films, and PET-MAD relaxed them, and then, with every mass set to 25 u, melted the middle of the stack at 5000 K, held it at 3200 K for 4.5 ps, cooled it to 1400 K in 9 ps and then to 100 K, and relaxed it. r²SCAN at 500 eV (PAW, Γ point, dipole correction) then relaxed it for up to 12 steps, towards 0.12 eV/Å. Atoms tagged 0 stayed where the potentials put them, and those tagged 2 moved as one body. The undoped stacks' and crystalline oxides' values were calculated beforehand in the DFT code, with the same PAW files. A threshold shift is the vacuum step of a blank, which is the same stack with a layer of HfO₂, less this stack's.", "check_against_measurements": "This method missed its check: for six elements, differences between mean shifts were 0.32 V off, where 0.25 was allowed and predicting no change gives 0.44. That supports a large change's direction, and not its size. The other quantities are unchecked. No measured shift was compared for Ge. No measured shift was compared for In.", "limits": "There is no silicon channel, gate metal or fixed charge, and the layer was put at the interface by hand. The potentials have no explicit long-range electrostatics. PET-MAD's energies favour large dipoles more than r²SCAN's do, so it probably exaggerates differences between layers. The slab's free faces can set its gap. The melt's height is fixed by an assumed volume for each oxide, which the added thickness mostly repeats.", "note": "This is one small glass. Its step scatters from glass to glass by 0.6 to 1.2 V, depending on the layer, so only the mean of many is a prediction. A state's shares are as the DFT code divides it among the atoms, and another division would give other shares.", "zero_of_the_shifts": "The blank only adds HfO₂ to HfO₂, which should shift nothing, yet its vacuum step lies 0.26 ± 0.05 V from that of the stack with no layer, for an unknown cause. So the zero of these shifts is unsure by about that much, and those from the blank were mostly more negative than the measured ones. This layer's mean shift is negative from the blank and positive from the stack with no layer, so the calculation doesn't show which way it moves a threshold.", "threshold_shift_of_all_cells_V": {"mean": -0.107, "standard_error": 0.071, "cells": 124, "mean_from_the_stack_with_no_layer": 0.168}, "r2SCAN": {"vacuum_step_hafnia_less_silica_eV": -0.718, "slab_gap_eV": 3.016, "highest_filled_state_shares": {"O": 0.95, "Si": 0.0, "Hf": 0.05, "Ge": 0.01, "In": 0.0}, "lowest_empty_state_shares": {"O": 0.57, "Si": 0.04, "Hf": 0.09, "Ge": 0.08, "In": 0.23}, "threshold_shift_V": -0.512, "largest_force_left_eV_per_angstrom": 0.108, "dopants": {"Ge": {"effective_coordination_number": 4.06, "oxygen_bond_angstrom": 1.766, "share_of_its_oxygens_on_Si": 0.32, "share_of_its_oxygens_on_Hf": 0.6}, "In": {"effective_coordination_number": 4.76, "oxygen_bond_angstrom": 2.113, "share_of_its_oxygens_on_Si": 0.38, "share_of_its_oxygens_on_Hf": 0.5}}, "Si_O_Si_bridges": 42, "oxygens_on_one_Si": 12, "O_O_bonds": 0}, "structure_from_the_learned_potentials": {"cell_angstrom": [10.5, 10.5, 29.0], "elements": "O Si O O Si Si O O O O O Si O Si O Si O O Si O O O O Si Si O Si O Si O Si O O O Si Si O O Si O O O Si O Si O Si Si Si O O O Si Si O O O Si O O O O O O O Si O O O O O O O O O Hf Hf O O O O O O O O Hf O O O O O O O Hf O O O O O O Hf Hf O O O O Hf O Hf Hf O O O Hf Hf O O O O Hf O O O Hf O Hf O O O Hf Hf Hf O Hf O Hf O Hf Hf Hf Hf O O Hf O O Ge Ge O Ge O Ge In O O O O Ge Ge O O In O O O O O", "tags": "10000011001001100010110110111100101010111001000100110000111000100000101021221112222212211222121221111221111112211112122111212222222222111122111111111111111111111111111", "positions_angstrom": [[8.271, 9.548, 9.538], [5.124, 1.172, 6.166], [5.323, 3.706, 8.504], [8.865, 1.651, 5.869], [7.66, 2.62, 6.388], [10.136, 1.412, 6.839], [7.132, 5.257, 14.284], [3.989, 0.457, 10.295], [8.237, 4.099, 6.135], [4.528, 6.225, 8.51], [10.335, 7.16, 10.042], [8.641, 9.618, 7.996], [7.549, 8.554, 5.144], [5.409, 0.672, 11.071], [1.573, 0.472, 12.457], [0.167, 6.698, 8.53], [8.772, 8.165, 7.294], [3.753, 8.69, 8.971], [3.032, 10.055, 9.332], [9.89, 0.076, 7.717], [9.071, 2.913, 10.586], [2.816, 3.28, 12.301], [0.75, 8.021, 7.734], [9.733, 7.972, 11.315], [0.828, 0.017, 11.076], [2.434, 0.303, 8.03], [7.187, 8.763, 10.454], [8.115, 7.802, 11.332], [2.217, 4.223, 11.002], [3.367, 4.35, 9.916], [5.025, 7.752, 8.554], [9.002, 6.321, 5.325], [6.208, 1.76, 10.197], [10.246, 2.674, 7.867], [8.747, 5.14, 14.45], [6.013, 2.256, 8.701], [9.15, 4.21, 15.706], [3.163, 4.462, 7.106], [10.356, 2.645, 9.606], [10.189, 7.453, 12.759], [5.113, 1.2, 12.547], [3.552, 1.296, 5.786], [1.809, 5.321, 6.804], [9.95, 1.73, 13.256], [9.44, 5.14, 6.354], [1.423, 5.681, 8.357], [2.34, 0.419, 6.42], [9.486, 7.998, 14.135], [8.935, 7.883, 5.685], [7.305, 10.165, 7.271], [1.826, 9.564, 10.262], [9.296, 6.6, 14.918], [4.047, 4.688, 8.498], [1.264, 8.144, 6.184], [5.156, 1.198, 7.804], [0.493, 4.634, 6.084], [6.208, 7.824, 9.618], [5.643, 5.771, 14.661], [0.461, 1.22, 10.072], [9.471, 5.82, 7.831], [0.996, 1.225, 6.014], [10.416, 8.448, 5.281], [7.318, 2.597, 12.759], [2.024, 6.709, 5.938], [6.22, 2.295, 5.676], [6.49, 9.203, 6.223], [7.465, 2.416, 7.992], [5.609, 8.139, 7.078], [9.366, 4.52, 13.064], [2.268, 9.375, 5.897], [0.921, 3.728, 10.217], [5.518, 10.246, 5.488], [4.335, 4.984, 23.806], [4.561, 2.284, 15.053], [6.82, 10.233, 22.038], [8.295, 3.234, 23.425], [3.753, 6.823, 19.732], [7.086, 9.006, 16.667], [2.977, 1.724, 17.03], [1.57, 3.23, 22.039], [4.338, 8.482, 23.803], [6.817, 3.235, 22.043], [9.542, 3.242, 21.838], [4.338, 1.483, 23.803], [2.086, 5.534, 12.004], [5.705, 4.984, 22.333], [4.295, 10.236, 21.846], [4.764, 3.7, 18.163], [10.416, 9.17, 14.741], [1.57, 6.73, 22.042], [1.895, 1.478, 23.853], [9.59, 1.486, 23.791], [8.112, 5.009, 19.993], [0.456, 4.981, 22.325], [0.125, 1.619, 20.148], [7.149, 8.485, 23.854], [1.894, 4.978, 23.855], [2.79, 1.455, 19.629], [5.458, 8.703, 20.135], [5.406, 1.574, 20.075], [3.645, 3.638, 16.448], [0.46, 8.48, 22.322], [4.291, 6.736, 21.847], [5.356, 4.926, 20.275], [2.744, 5.019, 20.213], [2.573, 6.436, 18.184], [9.255, 6.784, 19.604], [0.064, 8.389, 20.253], [9.685, 10.117, 19.695], [0.46, 1.48, 22.322], [7.15, 1.483, 23.853], [5.849, 1.124, 17.321], [8.228, 8.708, 19.387], [1.217, 1.684, 18.191], [3.74, 3.316, 19.832], [1.895, 8.482, 23.853], [10.448, 6.203, 18.186], [6.819, 6.733, 22.043], [1.572, 10.231, 22.036], [0.575, 0.466, 14.368], [5.22, 6.723, 18.345], [2.043, 3.763, 18.072], [9.588, 4.986, 23.799], [9.124, 3.229, 19.773], [9.59, 8.482, 23.794], [8.296, 6.732, 23.426], [4.29, 3.239, 21.848], [9.543, 6.735, 21.837], [7.148, 4.983, 23.856], [3.04, 3.23, 23.432], [8.296, 10.232, 23.423], [5.707, 1.483, 22.331], [9.546, 10.234, 21.837], [3.042, 10.23, 23.429], [8.125, 1.115, 19.516], [6.463, 5.048, 18.641], [7.369, 3.214, 18.442], [6.526, 8.27, 18.381], [3.042, 6.73, 23.432], [5.708, 8.484, 22.331], [3.844, 10.093, 19.781], [7.685, 6.611, 18.168], [0.19, 4.719, 20.137], [4.258, 0.366, 16.321], [6.285, 9.822, 11.254], [0.42, 1.74, 15.953], [6.642, 8.797, 15.025], [1.371, 5.31, 18.792], [8.012, 8.717, 13.95], [2.992, 4.835, 13.372], [5.638, 10.242, 14.783], [8.96, 2.909, 12.392], [3.302, 1.464, 13.316], [10.072, 9.57, 11.407], [5.134, 4.979, 15.968], [2.578, 0.281, 14.85], [0.401, 10.419, 18.162], [6.614, 1.646, 18.759], [9.377, 2.588, 16.251], [9.942, 2.85, 17.939], [2.456, 4.371, 14.931], [6.532, 1.7, 14.374], [8.089, 1.572, 15.755], [2.801, 8.543, 20.091], [5.621, 7.389, 14.833], [4.623, 5.436, 13.395], [4.253, 9.606, 17.847]]}, "structure_after_r2SCAN": {"cell_angstrom": [10.5, 10.5, 29.0], "elements": "O Si O O Si Si O O O O O Si O Si O Si O O Si O O O O Si Si O Si O Si O Si O O O Si Si O O Si O O O Si O Si O Si Si Si O O O Si Si O O O Si O O O O O O O Si O O O O O O O O O Hf Hf O O O O O O O O Hf O O O O O O O Hf O O O O O O Hf Hf O O O O Hf O Hf Hf O O O Hf Hf O O O O Hf O O O Hf O Hf O O O Hf Hf Hf O Hf O Hf O Hf Hf Hf Hf O O Hf O O Ge Ge O Ge O Ge In O O O O Ge Ge O O In O O O O O", "tags": "10000011001001100010110110111100101010111001000100110000111000100000101021221112222212211222121221111221111112211112122111212222222222111122111111111111111111111111111", "positions_angstrom": [[8.274, 9.564, 9.541], [5.124, 1.172, 6.166], [5.323, 3.706, 8.504], [8.865, 1.651, 5.869], [7.66, 2.62, 6.388], [10.136, 1.412, 6.839], [6.868, 5.111, 14.281], [3.931, 0.445, 10.276], [8.237, 4.099, 6.135], [4.528, 6.225, 8.51], [10.31, 7.109, 10.047], [8.641, 9.618, 7.996], [7.549, 8.554, 5.144], [5.345, 0.662, 11.06], [1.424, 0.426, 12.393], [0.167, 6.698, 8.53], [8.772, 8.165, 7.294], [3.753, 8.69, 8.971], [2.992, 10.029, 9.328], [9.89, 0.076, 7.717], [8.965, 2.881, 10.556], [2.694, 3.196, 12.223], [0.75, 8.021, 7.734], [9.666, 7.856, 11.339], [0.719, -0.058, 11.02], [2.434, 0.303, 8.03], [7.173, 8.782, 10.446], [8.051, 7.758, 11.294], [2.139, 4.161, 10.94], [3.318, 4.337, 9.887], [5.025, 7.752, 8.554], [9.002, 6.321, 5.325], [6.156, 1.753, 10.197], [10.246, 2.674, 7.867], [8.481, 4.971, 14.427], [6.013, 2.256, 8.701], [8.833, 3.97, 15.638], [3.163, 4.462, 7.106], [10.257, 2.595, 9.598], [10.009, 7.279, 12.786], [4.939, 1.13, 12.525], [3.552, 1.296, 5.786], [1.809, 5.321, 6.804], [9.765, 1.595, 13.157], [9.44, 5.14, 6.354], [1.423, 5.681, 8.357], [2.34, 0.419, 6.42], [9.232, 7.806, 14.14], [8.935, 7.883, 5.685], [7.305, 10.165, 7.271], [1.753, 9.528, 10.207], [9.066, 6.406, 14.924], [4.047, 4.688, 8.498], [1.264, 8.144, 6.184], [5.156, 1.198, 7.804], [0.493, 4.634, 6.084], [6.213, 7.848, 9.59], [5.378, 5.578, 14.698], [0.297, 1.138, 10.039], [9.471, 5.82, 7.831], [0.996, 1.225, 6.014], [10.416, 8.448, 5.281], [7.129, 2.436, 12.742], [2.024, 6.709, 5.938], [6.22, 2.295, 5.676], [6.49, 9.203, 6.223], [7.465, 2.416, 7.992], [5.609, 8.139, 7.078], [9.117, 4.399, 13.034], [2.268, 9.375, 5.897], [0.862, 3.651, 10.144], [5.518, 10.246, 5.488], [3.763, 4.73, 23.69], [4.225, 2.095, 14.982], [6.248, 9.979, 21.922], [7.722, 2.979, 23.309], [3.236, 6.578, 19.604], [6.774, 8.862, 16.642], [2.611, 1.466, 16.958], [0.998, 2.976, 21.923], [3.765, 8.228, 23.686], [6.245, 2.98, 21.927], [8.97, 2.988, 21.722], [3.766, 1.229, 23.687], [1.93, 5.451, 11.948], [5.133, 4.73, 22.217], [3.723, 9.981, 21.73], [4.291, 3.444, 18.086], [10.123, 9.023, 14.711], [0.998, 6.476, 21.926], [1.323, 1.224, 23.737], [9.018, 1.231, 23.675], [7.59, 4.786, 19.874], [-0.116, 4.726, 22.208], [-0.388, 1.358, 20.043], [6.577, 8.23, 23.738], [1.322, 4.724, 23.738], [2.293, 1.192, 19.544], [4.921, 8.426, 20.055], [4.903, 1.319, 19.932], [3.25, 3.388, 16.377], [-0.113, 8.225, 22.206], [3.719, 6.481, 21.731], [4.807, 4.683, 20.153], [2.194, 4.783, 20.105], [2.095, 6.138, 18.036], [8.726, 6.553, 19.477], [-0.472, 8.142, 20.128], [9.16, 9.877, 19.576], [-0.112, 1.225, 22.206], [6.578, 1.228, 23.737], [5.473, 0.981, 17.124], [7.682, 8.486, 19.314], [0.769, 1.403, 18.105], [3.21, 3.093, 19.73], [1.323, 8.227, 23.737], [9.946, 5.956, 18.076], [6.247, 6.479, 21.927], [1.0, 9.977, 21.92], [0.328, 0.289, 14.276], [4.71, 6.504, 18.24], [1.57, 3.49, 17.962], [9.016, 4.731, 23.683], [8.617, 2.994, 19.658], [9.018, 8.228, 23.678], [7.724, 6.477, 23.31], [3.718, 2.984, 21.732], [8.97, 6.48, 21.721], [6.576, 4.729, 23.74], [2.468, 2.975, 23.316], [7.724, 9.978, 23.307], [5.135, 1.228, 22.215], [8.974, 9.98, 21.721], [2.47, 9.975, 23.313], [7.627, 0.891, 19.402], [5.956, 4.831, 18.529], [6.889, 3.001, 18.33], [6.0, 8.071, 18.274], [2.47, 6.475, 23.316], [5.136, 8.23, 22.215], [3.358, 9.843, 19.676], [7.167, 6.404, 18.045], [-0.34, 4.455, 20.009], [3.902, 0.124, 16.216], [6.261, 9.84, 11.236], [0.114, 1.532, 15.862], [6.36, 8.612, 15.002], [0.862, 5.046, 18.666], [7.728, 8.454, 13.927], [2.767, 4.717, 13.335], [5.332, 10.021, 14.675], [8.757, 2.788, 12.355], [3.092, 1.348, 13.254], [10.04, 9.442, 11.455], [4.847, 4.72, 15.959], [2.308, 0.069, 14.74], [-0.101, 10.173, 18.044], [6.13, 1.435, 18.638], [9.045, 2.342, 16.146], [9.494, 2.574, 17.85], [2.144, 4.214, 14.842], [6.24, 1.519, 14.326], [7.809, 1.286, 15.628], [2.27, 8.313, 19.867], [5.332, 7.188, 14.924], [4.391, 5.294, 13.402], [3.982, 9.384, 17.759]]}, "run_times": ["melt and quench of 2 cells with the learned potential PET-MAD, 64 runs (167 atoms): 2,345 to 8,513 s each on 4 vCPUs (AMD EPYC, Intel Xeon).", "r²SCAN relaxation, 126 runs (167 atoms): 116 to 744 s each on 16 vCPUs (AMD EPYC, Intel Xeon).", "HSE06 single point, 4 runs (167 atoms): 436 to 985 s each on 16 vCPUs (AMD EPYC, Intel Xeon).", "r²SCAN relaxation (167 atoms): 988 s on 16 vCPUs (Intel Xeon)."]}